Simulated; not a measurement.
{"formula": "NbFePt14", "space_group": "P4/mmm", "property": "altermagnetism and spin splitting", "method": {"name": "r²SCAN", "program": "dft", "known_error": "Its classing of a given order agreed with a second analysis for all 137 antiferromagnets in our tests, so it is as sure as the calculated order and structure."}, "notes": ["In the calculated order, spins are opposed in all of the Fe–Fe pairs at 5.55 Å and in none at 7.85 Å. The real crystal's pattern can be another.", "The values leave out spin–orbit coupling.", "The remaining notes are on the crystal's structure and ground state.", "r²SCAN puts the magnetic metals Cr, Fe and Co too low in energy beside many of their compounds, so one that has been made can seem unstable, most of all where that element is among its competing phases.", "r²SCAN can give a metal moments that are too large, or that the real one lacks, and can choose the wrong order."], "values": {"is_altermagnet": false, "largest_spin_moment_within_a_sphere_μB": 3.6}, "structure": {"cell": {"a": 5.549, "c": 7.915}, "sites": [["Nb", "1a", 0, 0, 0], ["Fe", "1c", 0.5, 0.5, 0], ["Pt", "1b", 0, 0, 0.5], ["Pt", "1d", 0.5, 0.5, 0.5], ["Pt", "2e", 0, 0.5, 0.5], ["Pt", "2f", 0, 0.5, 0], ["Pt", "8r", 0.2509, 0.2509, 0.2423]], "relaxed_in": "r²SCAN", "starting_structure": "a calculated one from the Alexandria database"}, "ground_state": {"method": "r²SCAN", "program": "dft", "energy_above_hull_meV_per_atom": 40, "magnetic_order": "antiferromagnetic"}, "notes_on_the_results": {"notes": ["It isn't an altermagnet, since a translation takes one spin's atoms to the other's, which makes the two spins' bands the same at every k-point. None of the orders that were searched is one."]}}